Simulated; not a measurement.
{"formula": "IrPd5", "space_group": "Cmmm", "property": "relaxed structure and formation energy", "method": {"name": "r²SCAN", "program": "our DFT code", "known_error": "On alloys and other crystals with few anions or none in our tests, it missed measured formation enthalpies by 0.05 eV per atom and volumes by 1.5% on average. Its competing phases and elements may have used any of our builds. Put on one zero, their energies agreed within 0.13 meV per atom in nine of ten, but about one magnetic run in fifty ended in another state."}, "notes": ["A learned potential took the relaxation's first steps, and DFT finished it. No distortion of lower symmetry was looked for, except any that an order of spins or orbitals brings, so the crystal may be unstable against one.", "The values with spin–orbit coupling rest on a further run, with no atom moved and the spins started along c. All the others leave it out. In our tests on six compounds, our DFT code and VASP differed by 0.01 eV per atom on average in the coupling's effect on the formation energy.", "The hull is built from a list of measured and predicted phases of these elements, in the same method. Most of those were relaxed by a learned potential and then loosely by DFT, which in a few left the potential's cell as it was.", "In our tests the cohesive energies of 22 transition metals missed by 0.4 eV per atom on average, and a compound carries its elements' errors in proportion.", "The states at the Fermi level are averaged over about 0.1 eV.", "A label such as Pd1 counts that element's sites, in the structure's order.", "The formation energy is relative to fcc Ir and fcc Pd (ferromagnetic in r²SCAN, unlike the real metal; the moments lower that metal by about 10 meV per Pd atom).", "Our list of phases has no other structure of this formula, so none was compared.", "The magnetic orders were compared without spin–orbit coupling, which is strong on Ir, and can change which is lowest."], "caution": "Some of these results are doubtful; see the notes after them.", "values": {"formation_energy_eV_per_atom": 0.1, "energy_above_hull_meV_per_atom": 100, "cohesive_energy_eV_per_atom": 4.5, "band_gap_eV": 0.0, "states_at_fermi_level_per_eV_per_atom": 1.51, "unenhanced_sommerfeld_coefficient_mJ_per_K2_per_mol_of_atoms": 3.55, "density_g_per_cm3": 13.56, "volume_Å3_per_atom": 14.78, "magnetic_order": "ferromagnetic", "kind_of_order_is_decided_in_this_method": false, "net_moment_μB_per_formula_unit": 1.37, "formation_energy_with_spin_orbit_eV_per_atom": 0.083, "band_gap_with_spin_orbit_eV": 0.0, "states_at_fermi_level_with_spin_orbit_per_eV_per_atom": 1.48, "dimensions_of_bonding": 3, "is_polar": false, "nearest_neighbours_Å": {"Ir–Pd": 2.73, "Pd–Pd": 2.73}, "neighbours": {"Ir": "12 Pd (4 at 2.73, 4 at 2.74 and 4 at 2.76 Å) [cuboctahedron]", "Pd1": "8 Pd (4 at 2.73 and 4 at 2.74 Å) and 4 Ir at 2.76 Å [cuboctahedron]", "Pd2": "10 Pd (2 at 2.73, 4 at 2.76 and 4 at 2.79 Å) and 2 Ir at 2.74 Å [cuboctahedron]", "Pd3": "2 Ir at 2.73 Å and 10 Pd at 2.74 to 2.80 Å [cuboctahedron]"}, "shortest_distances_of_other_pairs_Å": {"Ir–Ir": 3.89}, "lowest_mixture_of_other_formulas": [{"formula": "Pd", "share_of_atoms": 0.833}, {"formula": "Ir", "share_of_atoms": 0.167}], "energy_above_that_mixture_meV_per_atom": 100}, "structure": {"cell": {"a": 3.913, "b": 11.666, "c": 3.886}, "sites": [["Ir", "2a", 0, 0, 0], ["Pd", "2c", 0.5, 0, 0.5], ["Pd", "4i", 0, 0.3355, 0], ["Pd", "4j", 0, 0.164, 0.5]], "relaxed_in": "r²SCAN", "before_relaxation": {"source": "a guess, made by putting other elements into a known structure and scaling its cell", "space_group": "Cmmm", "cell": {"a": 3.937, "b": 11.871, "c": 3.97}, "sites": [["Ir", "2a", 0, 0, 0], ["Pd", "2c", 0.5, 0, 0.5], ["Pd", "4i", 0, 0.338, 0], ["Pd", "4j", 0, 0.1633, 0.5]]}}, "notes_on_the_results": {"notes": ["The magnetic order is undecided, since the lowest states are too close to rank with confidence. DFT often gives a metal weak moments that the real one lacks, so this one's may not be real.", "Spin–orbit coupling takes its largest spin moment from 0.62 to 0.22 μB."]}, "run_times": {"relaxation_and_ground_state": ["The learned potential PET-MAD, first guess at the structure, which DFT may not use (6 atoms): 14 s on 4 vCPUs (AMD EPYC).", "Our DFT code, r²SCAN single point, 11 runs (6 atoms): from 10 s (480 k-points, light settings) to 34 s (972 k-points, spin-polarised) on 4 vCPUs (AMD EPYC), summing to 3.7 min.", "Our DFT code, r²SCAN single point, 8 runs (12 atoms, spin-polarised, light settings): from 10 s (288 k-points) to 28 s (270 k-points) on 16 vCPUs (AMD EPYC), summing to 2.1 min.", "Our DFT code, r²SCAN relaxation, 3 runs (6 atoms): from 9 s (972 k-points, 5 steps) to 20 s (972 k-points, spin-polarised, 4 steps) on 16 vCPUs (AMD EPYC), summing to 42 s.", "Our DFT code, r²SCAN single point, 2 runs (12 atoms, spin-polarised, light settings): 37 s (288 k-points) and 56 s (240 k-points) on 16 vCPUs (AMD EPYC).", "Our DFT code, r²SCAN single point with band energies (6 atoms, 972 k-points, bands at 375 k-points, spin-polarised): 19 s on 16 vCPUs (AMD EPYC).", "Our DFT code, r²SCAN single point with density of states (6 atoms, 192 k-points, 1,536-point k-mesh for the density of states, spin-polarised): 12 s on 16 vCPUs (AMD EPYC).", "Our DFT code, r²SCAN+SOC single point with density of states (6 atoms, 192 k-points, 1,536-point k-mesh for the density of states): 29 s on 16 vCPUs (AMD EPYC).", "Together these used 1.7 vCPU-hours."]}}